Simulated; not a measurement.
{"formula": "CaSn2O5", "space_group": "P-1", "property": "Seebeck coefficient against doping and temperature", "of": {"carriers": "electrons"}, "method": {"name": "Boltzmann equation at a constant relaxation time, on HSE06's bands with spin–orbit coupling, as our own script fitted them to its levels and r²SCAN's", "program": "The DFT code and BoltzTraP2 26.3.1", "known_error": "In our only tests with gaps over 1 eV in r²SCAN, on three oxides and TiCoSb, whose gaps reach 2.2 eV, it fell short of all 14 measured coefficients, typically by a third."}, "notes": ["BoltzTraP2 interpolated the bands from 293 k-points that symmetry leaves distinct, and misses further points near the edges by about 2 meV.", "Each mass is that of one parabolic band with as many electrons and the same conductivity or Seebeck coefficient.", "The values without an axis are for grains of all orientations side by side. In so low a symmetry the axes are the conductivity's principal ones, which are found anew at each doping and temperature.", "While one sign of carrier conducts, the coefficient depends on how the relaxation time changes with energy, and not on its length. The second set of values has scattering in proportion to the density of states, which in doped crystals missed measurements by more, nearly always falling short, and sometimes had the wrong sign.", "The highest power factor is sought among the dopings of 10¹⁷ to 10²¹ per cm³ that give the coefficient the carriers' own sign, and leave the Fermi level within 0.5 eV of the gap.", "Doping only moves the Fermi level in the static crystal's bands, which is crude at 10²¹ per cm³. Phonon drag and polarons are left out, and whether the crystal can be so doped or so heated isn't calculated.", "The remaining notes are on the crystal's structure and ground state.", "The gap of an oxide of Zn, Cd, In or tetravalent Sn in r²SCAN is often half the real one."], "caution": "Some of these results are doubtful; see the notes after them.", "values": {"net_doping_per_cm3": [1e+18, 1e+19, 1e+20, 1e+21], "seebeck_coefficient_microvolt_per_K": {"300 K": [-351, -167, -47, null], "600 K": [-442, -249, -91, null], "900 K": [-496, -300, -127, null]}, "seebeck_coefficient_with_scattering_by_density_of_states_microvolt_per_K": {"300 K": [-302, -127, -28, null], "600 K": [-392, -202, -58, null], "900 K": [-444, -250, -86, null]}, "seebeck_coefficient_by_axis_microvolt_per_K": {"best conducting": {"300 K": [-352, -167, -48, null], "600 K": [-442, -249, -91, null], "900 K": [-497, -301, -128, null]}, "second": {"300 K": [-351, -167, -48, null], "600 K": [-442, -249, -91, null], "900 K": [-496, -301, -128, null]}, "third": {"300 K": [-351, -166, -47, null], "600 K": [-441, -248, -89, null], "900 K": [-494, -298, -125, null]}}, "conductivity_over_relaxation_time_1e18_per_ohm_m_s": {"300 K": [0.084, 0.83, 7.7, null], "600 K": [0.081, 0.8, 7.6, null], "900 K": [0.078, 0.78, 7.4, null]}, "conductivity_over_relaxation_time_by_axis_1e18_per_ohm_m_s": {"best conducting": {"300 K": [0.09, 0.89, 8.4, null], "600 K": [0.088, 0.87, 8.3, null], "900 K": [0.085, 0.85, 8.1, null]}, "second": {"300 K": [0.085, 0.84, 7.9, null], "600 K": [0.083, 0.82, 7.8, null], "900 K": [0.08, 0.8, 7.6, null]}, "third": {"300 K": [0.076, 0.75, 6.8, null], "600 K": [0.073, 0.72, 6.7, null], "900 K": [0.07, 0.69, 6.5, null]}}, "fermi_level_above_the_conduction_band_bottom_eV": {"300 K": [-0.04, 0.04, 0.22, null], "600 K": [-0.13, 0.0, 0.21, null], "900 K": [-0.25, -0.06, 0.2, null]}, "conductivity_mass_in_electron_masses": {"300 K": [0.34, 0.34, 0.37, null], "600 K": [0.35, 0.35, 0.37, null], "900 K": [0.36, 0.36, 0.38, null]}, "seebeck_mass_in_electron_masses": {"300 K": [0.33, 0.33, 0.34, null], "600 K": [0.33, 0.34, 0.34, null], "900 K": [0.34, 0.34, 0.35, null]}, "highest_power_factor_over_relaxation_time_1e10_W_per_m_K2_s": {"300 K": 2.4, "600 K": 6.6, "900 K": 12}, "doping_at_that_power_factor_per_cm3": {"300 K": 2e+19, "600 K": 5e+19, "900 K": 9e+19}, "seebeck_coefficient_at_that_power_factor_microvolt_per_K": {"300 K": -130, "600 K": -133, "900 K": -134}, "gap_of_these_bands_eV": 3.5}, "structure": {"cell": {"a": 5.417, "b": 6.108, "c": 7.461, "alpha": 108.29, "beta": 92.13, "gamma": 114.24}, "sites": [["Ca", "2i", 0.3464, 0.7024, 0.2499], ["Sn", "1a", 0, 0, 0], ["Sn", "1b", 0, 0, 0.5], ["Sn", "2i", 0.3706, 0.7363, 0.7628], ["O", "2i", 0.0256, 0.669, 0.871], ["O", "2i", 0.2032, 0.0309, 0.2626], ["O", "2i", 0.263, 0.8581, 0.5656], ["O", "2i", 0.3036, 0.371, 0.6477], ["O", "2i", 0.407, 0.1786, 0.9767]], "relaxed_in": "r²SCAN", "starting_structure": "a guess, made by putting other elements into another crystal's structure, and relaxing or resizing it with learned potentials"}, "ground_state": {"method": "r²SCAN", "program": "dft", "energy_above_hull_meV_per_atom": 68, "magnetic_order": "none"}, "notes_on_the_results": {"notes": ["The bands are r²SCAN's, corrected by a fit to HSE06's own levels at 52 k-points. Near the edges the fit misses a point that is left out of it by about 8 meV, on average.", "The bands have a gap of 3.50 eV, against a gap of 2.51 eV in r²SCAN with spin–orbit coupling.", "Within 0.3 eV of their bottom, the conduction bands have minima at Γ (one valley).", "A null Seebeck coefficient at one doping is where the Fermi level would lie over 0.5 eV beyond the gap, which wasn't calculated.", "The remaining notes are on the crystal's structure and ground state.", "Learned potentials relaxed some other structures of this formula and put them higher, and DFT didn't calculate them, so one may still be lower."]}, "run_times": {"this_property": ["r²SCAN+SOC single point with band energies, 6 runs (16 atoms, 60 k-points): from 18 s (bands at 10 k-points) to 42 s (bands at 100 k-points) on 16 vCPUs (AMD EPYC), summing to 3.1 min.", "Gaussian-process model of a hybrid's correction to the bands, 4 runs: 2 to 4 s each on 4 vCPUs (Intel Xeon), summing to 12 s.", "HSE06+SOC single point with band energies, 3 runs (16 atoms, 18 k-points, light settings): from 81 s (bands at 12 k-points) to 1.7 min (bands at 18 k-points) on 16 vCPUs (AMD EPYC), summing to 4.5 min.", "BoltzTraP2, band interpolation and Boltzmann transport (16 atoms, 14 bands, 293 irreducible k-points): 9 s on 4 vCPUs (Intel Xeon).", "BoltzTraP2, band interpolation and search for valleys (16 atoms, 14 bands, 293 irreducible k-points): 4 s on 4 vCPUs (Intel Xeon).", "Together these used 2.0 vCPU-hours."]}}